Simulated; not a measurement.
{"guest": "N", "face": "Co(0001)", "about": "N on the face and between the atoms under it. That bears on whether it gathers at the face of a growing film of Co, or is buried in it.", "coverage": "5 N atoms in the cell, or 10.5 on each nm². One goes under the face while the others stay on their sites.", "method": "Plane-wave PAW DFT in VASP 6.6.1, with its usual datasets at 450 eV. rev-vdW-DF2 made the structures, from the proposals of the learned potential PET-MAD. RPBE, BEEF-vdW and r²SCAN+rVV10 are single points on those, with all lengths scaled to each one's own lattice. The face is an ideal one, in a small cell with no other defect, and energies are electronic unless they say otherwise. The slab is Co54, 10.0 Å thick with its lowest 18 atoms held, in a cell of 0.48 nm² by 23.5 Å. Its k-mesh is 3×3 for structures and 5×5 for energies, which are extrapolated from a Gaussian smearing of 0.2 eV, and have a dipole correction. The slab is a ferromagnet in every run, and rev-vdW-DF2's nonlocal term has its form for spin. Against rev-vdW-DF2's, lengths are +1.7% in RPBE, +1.2% in BEEF-vdW, -0.2% in r²SCAN+rVV10. A depth is measured from the surface that a ball of radius 4 Å traces as it rolls over the film's nuclei. An atom is on the face where that is negative, shallow down to 2.15 Å, and deep from there to 4.3 Å.", "search": "PET-MAD relaxed 64 layers on the lone atom's sites, and DFT 3 of them. The layer is the lowest whose atoms all stay apart and on the face. The atom that goes under is PET-MAD's most weakly bound, among those whose removal moves no other by over 0.9 Å, if there are any. PET-MAD relaxed 341 starts of that atom, on the face and under it, and found 77 minima that leave the other atoms on their sites. DFT relaxed the lowest few of each zone. A zone's state is the lowest that ended there. Any structure in which whole planes of the film had slid was set aside, even if lower, since these values are for the unfaulted film. PET-MAD then tried 96 bands between near minima, and 48 pushes of the atom. A top is the highest saddle that DFT converged on the lowest route that was found between two states, and was followed down on both sides. A route may begin at any site on the face whose depth is less than −0.8 Å, since moves along the face are taken to be easier. A lower state or route may exist, and a hop this near the face needn't have the bulk's barrier.", "known_errors": ["Our check against measurements, mostly quoted ones, had only lone atoms in pure metals, with no halogen and only two on a lattice site. It added the interstitials' zero-point energies. For the deepest H's energy against the enthalpy of solution in the bulk, in 14 cases (H), rev-vdW-DF2 was off by a mean 0.11 eV (24% of their mean size), and by 21% in the changes between them, which met our mark. The first figure is 42% in RPBE, 52% in BEEF-vdW and 23% in r²SCAN+rVV10. For the face's state against the deepest, beside the enthalpy of segregation, in 15 cases (C, S, Si and H), rev-vdW-DF2 was off by a mean 0.29 eV (23% of their mean size), and by 56% in the changes between them, which missed our mark. The first figure is 25% in RPBE, 25% in BEEF-vdW and 30% in r²SCAN+rVV10. Those on a lattice site were off by 0.70 eV (50%) and 0.75 eV (79%), against measurements that we had marked beforehand as weak.", "For the barriers against measured ones, most of which are of diffusion in the bulk and were set beside the inner hop's, in 15 cases (C, H, N and O), rev-vdW-DF2 was off by a mean 0.24 eV (18% of their mean size), and by 34% in the changes between them, which missed our mark. The first figure is 17% in RPBE, 19% in BEEF-vdW and 19% in r²SCAN+rVV10.", "In random samples, the differences between a case's states and tops moved by a mean 0.01 eV (1% of their mean size) and at most 0.10 eV, in 174 cases, with two more k-points each way in rev-vdW-DF2. Lone atoms' formation energies then moved by a mean 0.01 eV (1% of their mean size) and at most 0.14 eV, in 171 cases. The Bader charges' grid wasn't tested.", "Our DFT code, a second code with its own datasets, differed on the energies between states and tops by a mean 0.02 eV (1% of their mean size) and at most 0.14 eV, in 122 cases, and in r²SCAN+rVV10 by a mean 0.02 eV (1% of their mean size) and at most 0.15 eV, in 122 cases. It didn't repeat the formation energies.", "On lattice sites, a larger slab moved those differences in rev-vdW-DF2 by a mean 0.11 eV (13% of their mean size) and at most 0.53 eV, in 18 cases, and the formation energies by a mean 0.09 eV (5% of their mean size) and at most 0.59 eV, in 20 cases.", "Between the atoms, a larger slab moved those differences in rev-vdW-DF2 by a mean 0.08 eV (4% of their mean size) and at most 0.37 eV, in 9 cases, and the formation energies by a mean 0.05 eV (4% of their mean size) and at most 0.20 eV, in 9 cases.", "With three times the starts, on the same potential, 1 of 119 states and 1 of 15 tops were new or over 0.05 eV lower."], "states": {"on the face": {"mean_formation_energy_eV": {"from": "NH3 less 3/2 H2, in the gas", "rev-vdW-DF2": 0.74, "RPBE": 1.13, "BEEF-vdW": 1.0, "r²SCAN+rVV10": 1.18, "range": "0.44 eV, 43% of their mean size", "signs": "agree"}, "in_rev-vdW-DF2": {"depth_Å": -1.27, "height_over_the_clean_face's_outermost_atoms_Å": 1.21, "nearest_neighbours_Å": {"Co": [1.74, 1.75, 1.75]}, "nearest_other_guest_Å": 2.63, "bader_charge_e": -0.65, "largest_move_of_a_film_atom_Å": 0.27, "strain_energy_of_the_film_without_its_guests_on_the_structures_mesh_eV": 0.7, "change_of_the_cell's_moment_μB": -10.1, "wavenumbers_cm-1": "483 572 598", "it_and_its_neighbours_Å": "N 0.00 0.00 1.21; Co 0.02 -1.34 0.10; Co 1.22 0.83 0.26; Co -1.22 0.72 0.18; N 1.12 2.38 1.16; N 3.61 -0.87 1.04; N -2.45 1.47 1.13; N 0.01 -2.75 1.10"}}, "shallow": {"energy_over_that_on_the_face_eV": {"rev-vdW-DF2": -0.31, "RPBE": -0.04, "BEEF-vdW": -0.11, "r²SCAN+rVV10": -0.25, "range": "0.27 eV, 152% of their mean size", "signs": "agree"}, "in_rev-vdW-DF2": {"depth_Å": 0.85, "height_over_the_clean_face's_outermost_atoms_Å": -0.82, "nearest_neighbours_Å": {"Co": [1.82, 1.85, 1.85, 1.88, 1.89, 1.91]}, "nearest_other_guest_Å": 2.74, "bader_charge_e": -1.06, "largest_move_of_a_film_atom_Å": 0.59, "strain_energy_of_the_film_without_its_guests_on_the_structures_mesh_eV": 1.5, "change_of_the_cell's_moment_μB": -10.8, "wavenumbers_cm-1": "453 567 613", "it_and_its_neighbours_Å": "N 0.00 0.00 -0.82; Co -1.36 0.69 0.18; Co -0.02 -1.56 0.17; Co 0.00 1.46 -1.95; Co 1.25 -0.76 -1.99; Co -1.28 -0.76 -1.98; Co 1.25 0.47 0.54; N -1.36 2.08 1.24; N 1.31 -1.20 1.27; N 2.65 1.35 1.15; N -2.50 -2.72 1.13"}}, "deep": {"energy_over_that_on_the_face_eV": {"rev-vdW-DF2": -0.26, "RPBE": -0.01, "BEEF-vdW": -0.03, "r²SCAN+rVV10": -0.12, "range": "0.25 eV, 238% of their mean size", "signs": "too near zero to tell"}, "in_rev-vdW-DF2": {"depth_Å": 2.91, "height_over_the_clean_face's_outermost_atoms_Å": -2.87, "nearest_neighbours_Å": {"Co": [1.82, 1.83, 1.83, 1.85, 1.86, 1.86]}, "nearest_other_guest_Å": 4.35, "bader_charge_e": -1.06, "largest_move_of_a_film_atom_Å": 0.33, "strain_energy_of_the_film_without_its_guests_on_the_structures_mesh_eV": 1.06, "change_of_the_cell's_moment_μB": -10.1, "wavenumbers_cm-1": "558 576 583", "it_and_its_neighbours_Å": "N 0.00 0.00 -2.87; Co 0.01 1.53 -1.88; Co 1.32 -0.75 -1.86; Co -1.25 -0.76 -1.77; Co -1.29 0.74 -3.97; Co 0.01 -1.49 -3.97; Co 1.30 0.74 -3.98; N -2.54 -0.08 1.23; N -0.01 -3.06 1.11; N 1.45 -0.72 1.17; N -0.03 1.65 1.16"}}}, "barriers": {"rates": "By transition-state theory for one atom, at kT/h over the highest in free energy of the top and the two states, with no tunnelling or count of equivalent paths. Only that atom vibrates, harmonically and as in rev-vdW-DF2, with modes under 50 cm⁻¹ raised to that. At a top it has the two modes across its own motion.", "°C": [200, 300, 400], "from the face to the shallow state": {"route": "PET-MAD's route has 5 saddles, of which DFT tried the highest 4. DFT tried the tops of 2 routes.", "inward": {"barrier_eV": {"rev-vdW-DF2": 0.85, "RPBE": 0.81, "BEEF-vdW": 0.84, "r²SCAN+rVV10": 1.03, "range": "0.22 eV, 25% of their mean size"}, "rev-vdW-DF2_zero_point_change_to_the_top_eV": 0.0, "rev-vdW-DF2_prefactor_at_300_°C_per_s": "6.6e+12", "log10_rate_constant_per_s": {"rev-vdW-DF2": [3.8, 5.4, 6.5], "RPBE": [4.2, 5.7, 6.8], "BEEF-vdW": [3.9, 5.4, 6.6], "r²SCAN+rVV10": [1.8, 3.7, 5.1], "range": [2.4, 2.0, 1.7]}}, "outward": {"barrier_eV": {"rev-vdW-DF2": 1.16, "RPBE": 0.86, "BEEF-vdW": 0.95, "r²SCAN+rVV10": 1.29, "range": "0.43 eV, 40% of their mean size"}, "rev-vdW-DF2_zero_point_change_to_the_top_eV": 0.0, "rev-vdW-DF2_prefactor_at_300_°C_per_s": "6.5e+12", "log10_rate_constant_per_s": {"rev-vdW-DF2": [0.4, 2.6, 4.1], "RPBE": [3.7, 5.3, 6.4], "BEEF-vdW": [2.7, 4.5, 5.7], "r²SCAN+rVV10": [-0.9, 1.5, 3.2], "range": [4.6, 3.8, 3.2]}}, "top_in_rev-vdW-DF2": {"depth_Å": -0.22, "height_over_the_clean_face's_outermost_atoms_Å": -0.04, "nearest_neighbours_Å": {"Co": [1.67, 1.69, 1.7, 1.9]}, "nearest_other_guest_Å": 2.78, "bader_charge_e": -0.89, "largest_move_of_a_film_atom_Å": 0.39, "strain_energy_of_the_film_without_its_guests_on_the_structures_mesh_eV": 1.67, "change_of_the_cell's_moment_μB": -11.0, "wavenumbers_cm-1": "733 883", "it_and_its_neighbours_Å": "N 0.00 0.00 -0.04; Co 0.06 1.66 0.08; Co -1.40 -0.93 0.07; Co 1.45 -0.88 0.10; Co 0.02 -0.05 -1.94; N -0.11 2.92 1.30; N 2.66 -0.24 1.17; N -3.37 2.04 1.07; N -1.14 -2.16 1.28"}, "minima_on_its_two_sides_in_rev-vdW-DF2": {"outer": {"is": "on the face", "depth_Å": -1.22, "eV_against_the_top_on_the_structures_mesh": -0.85}, "inner": {"is": "shallow", "depth_Å": 0.32, "eV_against_the_top_on_the_structures_mesh": -0.14}}}, "from the shallow state to the deep state": {"route": "PET-MAD's route has 5 saddles, of which DFT tried the highest 4.", "inward": {"barrier_eV": {"rev-vdW-DF2": 1.34, "RPBE": 1.21, "BEEF-vdW": 1.29, "r²SCAN+rVV10": 1.62, "range": "0.41 eV, 30% of their mean size"}, "rev-vdW-DF2_zero_point_change_to_the_top_eV": -0.01, "rev-vdW-DF2_prefactor_at_300_°C_per_s": "6.8e+12", "log10_rate_constant_per_s": {"rev-vdW-DF2": [-1.3, 1.2, 2.9], "RPBE": [0.0, 2.3, 3.9], "BEEF-vdW": [-0.8, 1.6, 3.3], "r²SCAN+rVV10": [-4.4, -1.4, 0.8], "range": [4.4, 3.7, 3.1]}}, "outward": {"barrier_eV": {"rev-vdW-DF2": 1.29, "RPBE": 1.18, "BEEF-vdW": 1.21, "r²SCAN+rVV10": 1.49, "range": "0.31 eV, 24% of their mean size"}, "rev-vdW-DF2_zero_point_change_to_the_top_eV": -0.02, "rev-vdW-DF2_prefactor_at_300_°C_per_s": "7.5e+12", "log10_rate_constant_per_s": {"rev-vdW-DF2": [-0.7, 1.7, 3.4], "RPBE": [0.4, 2.6, 4.2], "BEEF-vdW": [0.1, 2.3, 3.9], "r²SCAN+rVV10": [-2.8, -0.1, 1.9], "range": [3.2, 2.7, 2.3]}}, "top_in_rev-vdW-DF2": {"depth_Å": 1.83, "height_over_the_clean_face's_outermost_atoms_Å": -1.9, "nearest_neighbours_Å": {"Co": [1.71, 1.71, 1.72, 1.88, 1.99]}, "nearest_other_guest_Å": 3.27, "bader_charge_e": -0.92, "largest_move_of_a_film_atom_Å": 0.42, "strain_energy_of_the_film_without_its_guests_on_the_structures_mesh_eV": 2.01, "change_of_the_cell's_moment_μB": -11.5, "wavenumbers_cm-1": "725 742", "it_and_its_neighbours_Å": "N 0.00 0.00 -1.90; Co 1.48 0.83 -1.72; Co -1.50 0.81 -2.02; Co -0.06 -1.71 -2.01; Co -0.06 -0.10 -0.02; Co -0.05 -0.03 -3.89; N -0.18 1.20 1.14; N 2.40 -1.71 1.13; N -3.55 0.68 1.14; N -1.34 -3.42 1.15"}, "minima_on_its_two_sides_in_rev-vdW-DF2": {"outer": {"is": "shallow", "depth_Å": 1.43, "eV_against_the_top_on_the_structures_mesh": -0.61}, "inner": {"is": "deep", "depth_Å": 2.94, "eV_against_the_top_on_the_structures_mesh": -0.44}}}}, "doubts": ["Some of these results are doubtful; see the notes after them."], "notes_on_the_results": {"doubts": ["The shallow state isn't the lowest that was found. A structure with a further guest on another site lies 0.13 eV lower, in rev-vdW-DF2 on the structures' mesh, and such structures weren't sought for themselves.", "The top before the shallow state may be too high, as another route couldn't be settled in DFT. Its proposed saddle didn't converge."]}, "run_times": ["rev-vdW-DF2 single points on a crystal at several volumes in VASP (2 atoms): 432 s on 16 vCPUs (AMD EPYC).", "RPBE single points on a crystal at several volumes in VASP (2 atoms): 76 s on 16 vCPUs (AMD EPYC).", "BEEF-vdW single points on a crystal at several volumes in VASP (2 atoms): 399 s on 16 vCPUs (AMD EPYC).", "r²SCAN+rVV10 single points on a crystal at several volumes in VASP (2 atoms): 214 s on 16 vCPUs (AMD EPYC).", "a search with the learned potential PET-MAD, 9 runs (54 to 59 atoms): 14 to 3,574 s each on 16 vCPUs (AMD EPYC, Intel Xeon).", "rev-vdW-DF2 relaxation of a slab in VASP, with the learned potential PET-MAD choosing the steps, 20 runs (54 to 59 atoms): 903 to 8,666 s each on 16 vCPUs (AMD EPYC, Intel Xeon).", "rev-vdW-DF2 single point on a slab in VASP, with Bader's charges by critic2, 10 runs (54 to 59 atoms): 1,934 to 3,691 s each on 16 vCPUs (AMD EPYC).", "RPBE, BEEF-vdW and r²SCAN+rVV10 single points on a slab in VASP, 6 runs (54 to 59 atoms): 6,927 to 21,761 s each on 16 vCPUs (AMD EPYC, Intel Xeon).", "rev-vdW-DF2 test for spin, force constants of a guest, and single point without it in VASP, 5 runs (59 atoms): 3,859 to 6,396 s each on 16 vCPUs (AMD EPYC, Intel Xeon).", "rev-vdW-DF2 search for a saddle in VASP, with the learned potential PET-MAD choosing the steps, 12 runs (59 atoms): 5,516 to 16,992 s each on 16 vCPUs (AMD EPYC, Intel Xeon).", "rev-vdW-DF2 relaxations from a saddle's two sides in VASP, with the learned potential PET-MAD choosing the steps, 2 runs (59 atoms): 7,950 to 12,152 s each on 16 vCPUs (AMD EPYC).", "rev-vdW-DF2 relaxation of a molecule, and its single points in four functionals, in VASP, 2 runs (2 to 4 atoms): 132 to 197 s each on 16 vCPUs (AMD EPYC, Intel Xeon)."]}